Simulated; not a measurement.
{"formula": "Ca(BH4)2", "space_group": "P4_2/m", "property": "electronic permittivity and Born charges", "method": {"name": "HSE06 perturbation theory, with the ions held, on the structure from r²SCAN", "program": "dft", "known_error": "In our tests of HSE06 on 19 crystals without moments, the electronic permittivity was typically 2% from the measured one, and at worst 35% too low."}, "notes": ["The indices and the reflectance, at normal incidence, hold well below the gap and above the vibrations, and the polarisability is by Clausius and Mossotti's relation. A single permittivity is a mean over directions, and the single index and the reflectance follow from the mean electronic permittivity. The principal indices are listed lowest first, and the birefringence is their spread.", "Tensors have x along a and y in the plane of a and b, and a Born tensor is that of the atom at its site's listed position, with a row for each direction of the field. An element's sites are numbered in the structure's order.", "The structure's stability wasn't tested in HSE06.", "The remaining notes are on the crystal's structure and ground state.", "The gap in r²SCAN is typically 20 to 30% too narrow, by our tests."], "caution": "The crystal's structure or ground state is in some doubt; see the notes after the results.", "structure": {"cell": {"a": 6.685, "c": 4.373}, "sites": [["Ca", "2c", 0, 0.5, 0], ["B", "4j", 0.2792, 0.1844, 0], ["H", "4j", 0.0981, 0.1734, 0], ["H", "4j", 0.3336, 0.0111, 0], ["H", "8k", 0.2733, 0.6599, 0.2742]], "relaxed_in": "r²SCAN", "starting_structure": "a calculated one from the Materials Project"}, "values": {"electronic_permittivity": 2.72, "refractive_index": 1.65, "principal_refractive_indices": [1.639, 1.639, 1.67], "birefringence": 0.031, "reflectance_below_the_gap": 0.06, "electronic_polarisability_Å3_per_formula_unit": 8.5, "electronic_permittivity_tensor": [[2.69, 0, 0], [0, 2.69, 0], [0, 0, 2.79]], "born_charges_e": [{"site": "Ca", "mean": 2.35, "tensor": [[1.99, -0.23, 0], [-0.11, 2.58, 0], [0, 0, 2.5]]}, {"site": "B", "mean": 0.1, "tensor": [[0.1, 0.12, 0], [0.02, -0.02, 0], [0, 0, 0.23]]}, {"site": "H1", "mean": -0.31, "tensor": [[-0.57, 0.12, 0], [0.21, -0.2, 0], [0, 0, -0.18]]}, {"site": "H2", "mean": -0.31, "tensor": [[-0.2, 0.25, 0], [0.19, -0.45, 0], [0, 0, -0.29]]}, {"site": "H3", "mean": -0.33, "tensor": [[-0.23, -0.04, 0.08], [-0.03, -0.25, -0.15], [0.1, -0.17, -0.5]]}]}, "ground_state": {"method": "r²SCAN", "program": "dft", "energy_above_hull_meV_per_atom": 9, "magnetic_order": "none"}, "notes_on_the_results": {"notes": ["The remaining notes are on the crystal's structure and ground state.", "The crystal's relaxation began in space group P-4 with 22 atoms in the primitive cell, and ended within 0.03 Å of the higher symmetry of space group P4_2/m.", "The crystal lies 9 meV per atom above another structure of this formula, one from the Materials Project in space group Fddd."]}, "run_times": {"this_property": ["HSE06 single point (22 atoms, 16 k-points): 7 s on 16 vCPUs (Intel Xeon).", "HSE06 DFPT permittivity and Born charges with their ground state (22 atoms, 16 k-points, further k-points of its own for the field's response): 33 s on 16 vCPUs (Intel Xeon).", "Together these used 11 vCPU-minutes."]}}